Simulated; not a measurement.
{"reaction": "[Rh(H₂O)₆]³⁺ + Cl⁻ ⇌ [RhCl(H₂O)₅]²⁺ + H₂O", "what": "Binding of Cl⁻, to give Rh(III) with 1 × chloride, at a net charge of +2", "ligand": {"name": "chloride", "as_a_neutral_molecule": "HCl", "SMILES_without_its_movable_protons,_and_with_its_donors_numbered": "[Cl-:1]"}, "about": "An equilibrium in water at 25 °C and infinite dilution, of the sort that decides what wet etches, cleans and polishes dissolve and keep in solution. A complex here has one central atom, and is given in its lowest form found, with whatever number of bound waters that has. Ions and ligands are crossed to fill series, so many of these species would really precipitate, polymerise or react further, or form too slowly to be seen, and none of that is considered.", "series": ["Binding of Cl⁻, to give M(III) with 1 × chloride, at a net charge of +2", "Binding of L, with a charge of −1, to give Rh(III) with 1 × L, at a net charge of +2", "Binding of Cl⁻, to give Rh(III) with n × chloride, at a net charge of +3 − n"], "method": {"solvent": "There are two models of the water, both inside a continuum. The fuller one gives each solute 12 explicit outer waters, beyond any that are bound to its centre. The other has no outer waters. The continuum has no hydrogen bonds, and hydrates small or highly charged ions too weakly, so without outer waters a reaction that neutralises charge is often too favourable by many powers of ten.", "structures": "The learned potential OrbMol-v2, with a cheap continuum and corrections from DFT, searched the number of bound waters, the donors, the protons' places, the shape and the conformation. The lowest forms were then relaxed in B3LYP-D4 by PySCF, in C-PCM water with SMD's radii, with def2-SVP on H to F, def2-TZVP on heavier atoms (less the main groups' f functions), and diffuse functions on N, chalcogens and halogens. They were ranked by their free energy in ωB97M-V, the main method, less 8 kJ/mol for each bound water, which is our estimate of its gain from outer waters. The lowest was given outer waters, as were any close second and any likely form with one or two more bound waters, which may last only among outer ones. The lowest of those was then taken, by that method and the potential's vibrations, or by DFT's own where those were in doubt. It's used in every method. The model with no outer waters uses the form from which that cluster was begun, which needn't be its own lowest. Except under its clusters, a species is described below as it is with no outer waters.", "outer_waters": "The learned potential searched about 250 arrangements of the outer waters on that form, and B3LYP-D4 relaxed the whole of the likeliest cluster in which the solute keeps its protons and ligands. Its vibrations are from one-sided differences of DFT's forces, less the potential's estimate of their anharmonic error. A solute X has the chemical potential of X(H₂O)₁₂, less that of (H₂O)₁₂ at a twelfth of the liquid's concentration. One minimum so stands for the liquid's many arrangements. Bound waters may come off as it relaxes, which leaves more than 12 outer ones, and those further ones are subtracted at water's own chemical potential. The solute's conformation isn't searched again among the waters, so it may keep an inner hydrogen bond that they would really open. A free ligand, or an ion with only water's ligands, usually has the mean of two or three independent searches. Any CCSD(T) value with outer waters is ωB97M-V's, plus what CCSD(T) changes in the reaction without them, in which each proton is for this counted as H₃O⁺ less H₂O. There is none if a species has another form among the waters.", "free_energies": "All methods share the terms for nuclear motion: a rigid rotor with B3LYP-D4's unscaled harmonic vibrations, from differences of its forces, with Grimme's free-rotor entropy for modes under about 100 cm⁻¹. Small imaginary wavenumbers, which waters' nearly free turns often give, count as real. The terms include the spin's multiplicity and the symmetry number, which for a complex and its clusters is that of its donors on the nearest ideal polyhedron, halved if it's chiral and its ligand isn't. A linear complex has the whole molecule's, if that is larger. Other forms, conformers and orbital degeneracy aren't counted. Solutes are at 1 mol/L, and water is the pure liquid.", "energies": "Final energies are single points by PySCF, in the def2-TZVPD basis with density fitting, in SMD's continuum of water at 25 °C, with SMD18's radii for Br and I and at least 2 Å for each metal. Elements past Kr have def2's scalar-relativistic core potentials, and there is no other relativity, no spin–orbit coupling and no counterpoise correction. The second continuum is C-PCM, with 1.2 times the van der Waals radii (1.32 Å for H, and at least 2.4 Å for metals) and no surface tensions. The values in a vacuum are on the same structures. There most ions with two or more negative charges don't bind their last electrons, which only the basis holds in. CCSD(T) is a composite estimate of its basis limit in a vacuum, with ωB97M-V's solvation energy added: Hartree–Fock in quadruple zeta, MP2's correlation extrapolated from triple and quadruple zeta (both by PySCF), and Psi4's DLPNO-CCSD(T) less its local MP2 in triple zeta, with its normal cut-offs, but for a tight one on pairs and looser ones on triples. The bases are jun-cc-pV(n+d)Z for H, B to F and Al to Cl, cc-pwCVnZ for the d block, and aug-cc-pwCVnZ less its highest diffuse shell for the heavier p block, with core potentials from Cu on. The d block's outer cores and the heavier p block's d shells are correlated, and other cores are frozen. On 14 small reactions of ours, the local approximation was 0.014 eV (0.6% of their mean size) from canonical CCSD(T) on average, and at most 0.04 eV (3%), and bound every complex a little too weakly.", "water": "With outer waters, a water molecule's chemical potential is the step from (H₂O)₁₂ to (H₂O)₁₃, by the means of about 16 searches of each. Without them, it's that of one molecule in the continuum, at 55.34 mol/L.", "properties": "Charges, spins and Wiberg's bond orders are of ωB97M-V's orbitals in SMD, in intrinsic atomic orbitals that are built on the free atoms' Hartree–Fock orbitals. The frontier levels are that calculation's too, where the lowest empty one is often a diffuse state, and the dipole is about the centre of mass.", "tests": "Of 464 species that were searched again with twice the starts, 13 came out over 14 kJ/mol lower with outer waters, which is 2.5 powers of ten in a constant, and 13 as much higher. The largest fall was 25 kJ/mol. Of 925 searches of outer waters on ions that had several, 1 ended over 25 kJ/mol above their middle one, or the lower of two. Such a stray is left out, but wouldn't be noticed in a complex with a ligand, which nearly always has only one. In 189 reactions with no outer waters, ωB97M-V/def2-QZVPPD was 2.9 kJ/mol from the main method on average (4.2% of their free energies' mean size). In 189 reactions with no outer waters, ωB97M-V by Psi4 was 0.9 kJ/mol from the main method on average (1.3% of their free energies' mean size).", "runs": "The runs below include those on rival forms, whose warnings needn't apply to the forms that are used."}, "results": [{"model": "with 12 outer waters", "equation": "[Rh(H₂O)₆]³⁺ + Cl⁻ ⇌ [RhCl(H₂O)₅]²⁺ + H₂O", "known_error": "Against 553 binding constants that were measured, or follow from measured constants, ωB97M-V's values with 12 outer waters were 2.5 powers of ten off on average (50% of their mean size), with a mean error of +1.8. The other methods' average misses were: PBE0-D3(BJ) 3.3, r²SCAN-D4 2.9, CCSD(T) 2.5 (on 131). Between like-charged cases that differ only in the ion or the ligand, the 2741 changes were off by 67% of their measured mean size, and 92% of the 1754 of a power of ten or more had the right sign. Within one oxidation state, the 2708 changes were off by 67% of their measured mean size, and 92% of the 1736 of a power of ten or more had the right sign. The check of ωB97M-V, whose marks were 2 powers of ten, 50% and 85%, was missed. For the 270 with a ligand that we class, like this one, as binding by one donor, the mean error was +0.3, with a standard deviation of 1.9. For the 51 with this case's charges, the mean error was +0.3, with a standard deviation of 2.1. For the 39 with this ligand, the mean error was −1.0, with a standard deviation of 2.0. Too few have this ion to give an error for those.", "scatter": "Independent searches of one solute's outer waters scatter by about 6 kJ/mol, which here is a standard deviation of about 1.3 in the value.", "log₁₀ K of binding": {"ωB97M-V": 2.6, "PBE0-D3(BJ)": 3.6, "r²SCAN-D4": 3.2, "CCSD(T)": 6.0}, "agreement": "The 4 methods agree in sign, and span 3.4, or 131% of ωB97M-V's value. They share the structures and the model of the water, whose errors aren't in that spread."}, {"model": "with no outer waters", "equation": "[Rh(H₂O)₆]³⁺ + Cl⁻ ⇌ [RhCl(H₂O)₅]²⁺ + H₂O", "known_error": "Against 553 binding constants that were measured, or follow from measured constants, ωB97M-V's values with no outer waters were 9.3 powers of ten off on average (185% of their mean size), with a mean error of +9.3. The other methods' average misses were: PBE0-D3(BJ) 10.0, r²SCAN-D4 10.1, LC-ωPBE-D3(BJ) 10.4, CCSD(T) 9.1 (on 188). Between like-charged cases that differ only in the ion or the ligand, the 2741 changes were off by 121% of their measured mean size, and 93% of the 1754 of a power of ten or more had the right sign. Within one oxidation state, the 2708 changes were off by 120% of their measured mean size, and 93% of the 1736 of a power of ten or more had the right sign. The check of ωB97M-V, whose marks were 2 powers of ten, 50% and 85%, was missed. For the 270 with a ligand that we class, like this one, as binding by one donor, the mean error was +6.9, with a standard deviation of 5.1. For the 51 with this case's charges, the mean error was +10.5, with a standard deviation of 5.4. For the 39 with this ligand, the mean error was +8.3, with a standard deviation of 4.2. Too few have this ion to give an error for those.", "log₁₀ K of binding": {"ωB97M-V": 16.3, "PBE0-D3(BJ)": 17.6, "r²SCAN-D4": 17.7, "LC-ωPBE-D3(BJ)": 16.8, "CCSD(T)": 19.6}, "agreement": "The 5 methods agree in sign, and span 3.3, or 20% of ωB97M-V's value. They share the structures and the model of the water, whose errors aren't in that spread.", "in_another_continuum": {"ωB97M-V in C-PCM": 19.9}}], "free_energy's_parts_kJ_per_mol": {"ωB97M-V energy in a vacuum": -1348.4, "ωB97M-V SMD solvation": 1273.8, "B3LYP-D4 nuclear motion, with spin and symmetry": -18.2, "total with no outer waters": -92.8, "ωB97M-V change to the model with outer waters": 77.7, "total with 12 outer waters": -15.1}, "species": [{"species": "[Rh(H₂O)₆]³⁺", "spin": "singlet", "spins_tried": ["singlet"], "coordination_number": 6, "shape": "octahedral", "bonds_to_the_centre": [{"donor": "H₂O", "B3LYP-D4_lengths_Å": [2.039, 2.039, 2.04, 2.04, 2.041, 2.042], "ωB97M-V_bond_orders": [0.37, 0.37, 0.37, 0.37, 0.37, 0.37]}], "ωB97M-V_charges_e": {"Rh": 1.47, "H₂O, on average": 0.26}, "most_positive_proton": {"on": "O", "ωB97M-V_charge_e": 0.458, "B3LYP-D4_bond_length_Å": 0.976}, "ωB97M-V_levels_eV": {"highest filled": -11.937, "lowest empty": -0.807}, "ωB97M-V_dipole_D": 5.54, "ωB97M-V_SMD_solvation_energy_kJ_per_mol": -2022.3, "CCSD_T1_diagnostic": 0.0169, "B3LYP-D4_zero_point_energy_kJ_per_mol": 412.5, "symmetry_number": 24, "searched": {"relaxations by the learned potential": 264, "constitutions ranked by DFT": 4, "forms that DFT began to relax": 5}, "its_clusters_with_outer_waters": [{"hydrogen_bonds_given_to_the_outer_waters": 12, "hydrogen_bonds_taken_from_them": 3, "ωB97M-V_charge_on_them_e": 1.0, "B3LYP-D4_bonds_to_the_centre_Å": {"H₂O": [2.039, 2.041, 2.051, 2.056, 2.058, 2.059]}, "ωB97M-V_chemical_potential_less_that_with_no_outer_waters_kJ_per_mol": -100.4}, {"hydrogen_bonds_given_to_the_outer_waters": 12, "hydrogen_bonds_taken_from_them": 4, "ωB97M-V_charge_on_them_e": 0.99, "B3LYP-D4_bonds_to_the_centre_Å": {"H₂O": [2.039, 2.042, 2.045, 2.051, 2.061, 2.067]}, "ωB97M-V_chemical_potential_less_that_with_no_outer_waters_kJ_per_mol": -102.0}, {"hydrogen_bonds_given_to_the_outer_waters": 12, "hydrogen_bonds_taken_from_them": 3, "ωB97M-V_charge_on_them_e": 1.0, "B3LYP-D4_bonds_to_the_centre_Å": {"H₂O": [2.043, 2.046, 2.048, 2.051, 2.059, 2.06]}, "ωB97M-V_chemical_potential_less_that_with_no_outer_waters_kJ_per_mol": -105.0}]}, {"species": "Cl⁻", "spin": "singlet", "ωB97M-V_most_negative_donor's_charge_e": -1.0, "ωB97M-V_levels_eV": {"highest filled": -8.9, "lowest empty": 2.17}, "ωB97M-V_dipole_D": 0.0, "ωB97M-V_SMD_solvation_energy_kJ_per_mol": -269.7, "CCSD_T1_diagnostic": 0.0066, "B3LYP-D4_zero_point_energy_kJ_per_mol": 0.0, "symmetry_number": 1, "its_clusters_with_outer_waters": [{"hydrogen_bonds_given_to_the_outer_waters": 0, "hydrogen_bonds_taken_from_them": 4, "ωB97M-V_charge_on_them_e": -0.25, "ωB97M-V_chemical_potential_less_that_with_no_outer_waters_kJ_per_mol": -32.2}, {"hydrogen_bonds_given_to_the_outer_waters": 0, "hydrogen_bonds_taken_from_them": 4, "ωB97M-V_charge_on_them_e": -0.27, "ωB97M-V_chemical_potential_less_that_with_no_outer_waters_kJ_per_mol": -30.5}, {"hydrogen_bonds_given_to_the_outer_waters": 0, "hydrogen_bonds_taken_from_them": 4, "ωB97M-V_charge_on_them_e": -0.26, "ωB97M-V_chemical_potential_less_that_with_no_outer_waters_kJ_per_mol": -31.9}]}, {"species": "[RhCl(H₂O)₅]²⁺", "spin": "singlet", "spins_tried": ["singlet"], "coordination_number": 6, "shape": "octahedral", "opposite_each_other": ["Cl and H₂O", "H₂O and H₂O", "H₂O and H₂O"], "bonds_to_the_centre": [{"donor": "Cl", "B3LYP-D4_lengths_Å": [2.313], "ωB97M-V_bond_orders": [0.61]}, {"donor": "H₂O", "B3LYP-D4_lengths_Å": [2.047, 2.047, 2.048, 2.048, 2.1], "ωB97M-V_bond_orders": [0.36, 0.36, 0.36, 0.36, 0.27]}], "ωB97M-V_charges_e": {"Rh": 1.33, "Cl": -0.51, "H₂O, on average": 0.24}, "most_positive_proton": {"on": "O", "ωB97M-V_charge_e": 0.454, "B3LYP-D4_bond_length_Å": 0.976}, "ωB97M-V_levels_eV": {"highest filled": -10.592, "lowest empty": -0.881}, "ωB97M-V_dipole_D": 10.49, "ωB97M-V_SMD_solvation_energy_kJ_per_mol": -987.4, "CCSD_T1_diagnostic": 0.0187, "B3LYP-D4_zero_point_energy_kJ_per_mol": 343.6, "symmetry_number": 4, "searched": {"relaxations by the learned potential": 132, "constitutions ranked by DFT": 2, "forms that DFT began to relax": 6}, "B3LYP-D4_harmonic_wavenumbers_cm⁻¹": "40i 17i 109 135 143 156 167 174 177 185 201 219 224 237 348 410 454 460 462 465 630 646 654 678 697 798 802 823 859 864 1588 1593 1597 1600 1607 3676 3682 3687 3691 3702 3745 3753 3756 3760 3774", "B3LYP-D4_atoms_Å": "Rh 0.000 0.000 0.000; Cl 0.752 0.088 -2.185; O -1.435 1.399 -0.419; O -0.718 -0.023 1.973; O 1.351 -1.481 0.417; O -1.375 -1.459 -0.417; O 1.309 1.479 0.538; H 1.976 1.178 1.184; H -1.012 -2.216 -0.914; H 2.221 -1.348 -0.004; H -0.030 0.152 2.641; H -1.609 1.986 0.341; H -1.115 -0.878 2.218; H -1.208 1.986 -1.164; H 1.528 -1.569 1.373; H -2.137 -1.136 -0.934; H 1.815 1.831 -0.219", "its_clusters_with_outer_waters": [{"hydrogen_bonds_given_to_the_outer_waters": 9, "hydrogen_bonds_taken_from_them": 3, "ωB97M-V_charge_on_them_e": 0.76, "B3LYP-D4_bonds_to_the_centre_Å": {"Cl": [2.34], "H₂O": [2.044, 2.048, 2.057, 2.071, 2.079]}, "ωB97M-V_chemical_potential_less_that_with_no_outer_waters_kJ_per_mol": -65.3}], "the_first_cluster's_B3LYP-D4_atoms_Å": "Rh 0.000 0.000 0.000; Cl 0.720 -0.595 -2.145; O -0.838 1.741 -0.705; O -0.750 0.518 1.869; O 0.725 -1.752 0.775; O -1.771 -1.026 -0.320; O 1.746 0.998 0.365; H 2.492 0.408 0.693; H -1.668 -1.669 -1.043; H 1.506 -2.099 0.250; H -0.080 0.726 2.583; H -0.803 2.476 -0.012; H -1.304 -0.235 2.214; H -0.398 2.130 -1.525; H 1.085 -1.615 1.697; H -2.512 -0.393 -0.604; H 2.115 1.472 -0.447; O 1.919 -1.317 3.130; H 1.597 -0.466 3.524; H 1.940 -1.971 3.844; O 2.764 2.407 -1.594; H 3.476 1.994 -2.108; H 3.164 3.196 -1.142; O 0.955 1.097 3.826; H 0.481 1.343 4.658; H 1.348 1.919 3.457; O 1.692 3.126 2.136; H 1.804 2.402 1.478; H 2.461 3.705 2.024; O 3.708 -0.530 1.264; H 3.263 -0.873 2.077; H 4.517 -0.082 1.555; O -3.455 0.848 -0.935; H -3.847 0.814 -1.822; H -2.677 1.442 -1.012; O 0.340 2.861 -2.766; H 0.153 3.812 -2.773; H 1.274 2.781 -2.452; O -0.728 3.739 1.000; H 0.126 3.634 1.486; H -1.417 3.665 1.677; O 2.929 -2.488 -0.520; H 3.452 -1.832 -0.008; H 2.778 -2.066 -1.382; O -0.408 1.656 6.126; H -1.256 2.098 5.960; H 0.056 2.244 6.743; O 3.727 4.580 -0.295; H 4.219 4.360 0.512; H 2.989 5.131 0.012; O -2.230 -1.638 2.419; H -2.322 -1.738 1.451; H -3.130 -1.487 2.745"}], "run_times": ["a search by a learned potential (OrbMol-v2, with a cheap continuum), with single points by B3LYP-D4 in C-PCM water in PySCF, 2 runs (3 to 19 atoms): 18 to 146 s each on 8 vCPUs (AMD EPYC).", "relaxation of the likeliest forms by B3LYP-D4 in C-PCM water, in PySCF, 2 runs (17 to 19 atoms): 352 to 409 s each on 8 vCPUs (AMD EPYC).", "a search by a learned potential (OrbMol-v2, with a cheap continuum), with single points and forces by B3LYP-D4 in C-PCM water in PySCF, 2 runs (17 to 19 atoms): 122 to 160 s each on 8 vCPUs (AMD EPYC).", "relaxation of the likeliest forms by B3LYP-D4 in C-PCM water, in PySCF (3 atoms): 17 s on 4 vCPUs (AMD EPYC).", "vibrations by B3LYP-D4 in C-PCM water, in PySCF (3 atoms): 5 s on 4 vCPUs (AMD EPYC).", "def2-TZVPD single points in PySCF, in four functionals in SMD water, and in ωB97M-V also in C-PCM and a vacuum, 8 runs (1 to 19 atoms): 9 to 450 s each on 4 vCPUs (AMD EPYC, Intel Xeon).", "vibrations by B3LYP-D4 in C-PCM water, in PySCF, 2 runs (17 to 19 atoms): 204 to 241 s each on 16 vCPUs (AMD EPYC).", "a search of outer waters by a learned potential (OrbMol-v2, with a cheap continuum), 7 runs (37 to 55 atoms): 419 to 1,260 s each on 32 vCPUs (AMD EPYC, Intel Xeon).", "relaxation with outer waters by B3LYP-D4 in C-PCM water, in PySCF, 7 runs (37 to 55 atoms): 310 to 1,812 s each on 16 vCPUs (AMD EPYC, Intel Xeon).", "vibrations with outer waters by B3LYP-D4 in C-PCM water, in PySCF, 11 runs (37 to 55 atoms): 642 to 2,639 s each on 32 vCPUs (AMD EPYC, Intel Xeon).", "def2-TZVPD single points in PySCF, in three functionals in SMD water, 4 runs (53 to 55 atoms): 1,146 to 1,638 s each on 16 vCPUs (AMD EPYC).", "single point by B3LYP-D4 in C-PCM water, in PySCF (1 atoms): 11 s on 4 vCPUs (AMD EPYC).", "def2-TZVPD single points in PySCF, in three functionals in SMD water, 3 runs (37 atoms): 535 to 639 s each on 8 vCPUs (AMD EPYC, Intel Xeon)."]}